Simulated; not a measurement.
{"formula": "VRuRhGa", "space_group": "P4mm", "property": "electric field gradients and quadrupole couplings", "method": {"name": "r²SCAN", "program": "dft", "known_error": "In our tests on 74 crystals, none a known magnet or with a U, 83 quadrupole couplings lay typically 10% from the measured ones, but small ones can be far off, and in four salts with nearly degenerate d orbitals Fe's Mössbauer splittings were mostly 1.6 to 3 times too large."}, "notes": ["The gradients are for atoms at rest. Vzz is the tensor's principal value of largest size. A coupling is the size of eQVzz/h, for the isotope's tabulated quadrupole moment Q (Stone, IAEA, INDC(NDS)-0833, 2021).", "The gradients are those of the magnetic state, whose order, uneven filling of the orbitals or slight distortion can give a site a gradient or an asymmetry that the structure's symmetry forbids. Where it makes a site's atoms differ, the largest is given. An NQR line leaves out the hyperfine field of that order, which would split it.", "The remaining notes are on the crystal's structure and ground state.", "r²SCAN can give a metal moments that are too large, or that the real one lacks, and can choose the wrong order."], "caution": "Some of these results are doubtful; see the notes after them.", "values": {"sites": {"V": {"Vzz_1e21_V_per_m2": 2.66, "asymmetry": 0.0, "isotope": "51V", "quadrupole_coupling_size_MHz": 3.35, "highest_NQR_line_MHz": 0.717}, "Ru": {"Vzz_1e21_V_per_m2": -1.7, "asymmetry": 0.0, "isotope": "101Ru", "quadrupole_coupling_size_MHz": 18.9, "highest_NQR_line_MHz": 5.66}, "Rh": {"Vzz_1e21_V_per_m2": -1.26, "asymmetry": 0.0}, "Ga": {"Vzz_1e21_V_per_m2": -2.86, "asymmetry": 0.0, "Vzz_axis": "along c", "isotope": "69Ga", "quadrupole_coupling_size_MHz": 11.8, "highest_NQR_line_MHz": 5.92}}}, "structure": {"cell": {"a": 3.013, "c": 5.955}, "sites": [["V", "1a", 0, 0, 0], ["Ru", "1b", 0.5, 0.5, 0.2386], ["Rh", "1b", 0.5, 0.5, 0.7385], ["Ga", "1a", 0, 0, 0.4924]], "relaxed_in": "r²SCAN", "starting_structure": "a calculated one from the Alexandria database"}, "ground_state": {"method": "r²SCAN", "program": "dft", "energy_above_hull_meV_per_atom": 72, "magnetic_order": "ferromagnetic", "kind_of_order_is_decided_in_this_method": false}, "notes_on_the_results": {"notes": ["By Löwdin's projections, Ga's p orbital along the axis of Vzz holds 0.87 electrons, and the two across it 0.74 each on average. These counts move charge from anions to cations, so they compare only between sites with like neighbours, and to about 0.03 electron. In our tests an imbalance of under 0.2 electron followed the gradient poorly.", "At V, Ru and Rh, a coarser mesh of k-points may change the gradient by up to a quarter, or by 0.04 × 10²¹ V/m² where it is small.", "The remaining notes are on the crystal's structure and ground state.", "The magnetic order is undecided, since the lowest states are too close to rank with confidence."]}, "run_times": {"this_property": ["r²SCAN single point with electric field gradients, 2 runs (4 atoms, spin-polarised): 55 s (7,056 k-points) and 1.7 min (17,576 k-points) on 16 vCPUs (AMD EPYC).", "r²SCAN single point (4 atoms, 4,096 k-points, spin-polarised): 73 s on 4 vCPUs (AMD EPYC).", "Together these used 46 vCPU-minutes."]}}